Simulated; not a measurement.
{"formula": "Eu(SH)I", "space_group": "P6_3mc", "property": "orbital make-up of the electronic states", "method": {"name": "r²SCAN+rVV10, with Löwdin's projections of the states", "program": "our DFT code", "known_error": "In our tests on 61 crystals, our DFT code and VASP agreed within 0.05 eV on a centre and 1 point on a share nine times in ten, but another choice of orbitals often changes a share by 10 to 60% of itself, and typically moves a centre by 0.1 eV, or by 0.3 for an early metal's d and 0.7 for a metal's p."}, "notes": ["Our DFT code projects the states on free atoms' orbitals, made orthogonal by Löwdin's method, and our own script averages over energy, so counts and shares are approximate.", "A shell's centre is the mean energy of the middle 80% of its filled states, over all its element's atoms, and its marks are the means around their 10% and 90% points. Its count includes its share of the bonds, so a formally empty shell has one too.", "Energies are from the valence-band top, and states are counted down to −12 eV, or −17 for Eu 5d, S 3p and I 5p. A shell may have gaps between its marks, so its centre is a mean and needn't be a level. Weight in a distant band can pull a mark far out, and the centre too.", "The shares of the highest filled and the lowest empty state are means over any states that are degenerate with them. Those within 0.3 eV can differ, since a flatter band nearby can outweigh that state.", "The rest of the states lies in shells that aren't named, such as most elements' outer s, or in no orbital, as between the atoms. Most metals' empty p shells aren't projected on, so their neighbours' counts and shares take in part of that weight.", "The d shell of Eu is wide enough to take in part of the neighbours' states, so its weight in the filled states can be too high.", "These states are calculated without spin–orbit coupling, which would split Eu 4f and I 5p.", "The remaining notes are on the crystal's structure and ground state.", "r²SCAN can make the volume of a compound of divalent Eu 5% too small.", "r²SCAN puts europium's filled 4f states too high, so the real gap may be much wider than r²SCAN's.", "With spin–orbit coupling a gap in r²SCAN+rVV10 is usually too narrow, so it needn't be nearer the real one than the gap without.", "r²SCAN+rVV10 can choose the wrong magnetic order, or give one to a crystal that really has none."], "structure": {"cell": {"a": 4.808, "c": 11.178}, "sites": [["Eu", "2b", "1/3", "2/3", 0], ["H", "2a", 0, 0, 0.1936], ["S", "2a", 0, 0, 0.0735], ["I", "2b", "1/3", "2/3", 0.3212]], "relaxed_in": "r²SCAN+rVV10", "starting_structure": "a calculated one, made by putting other elements into a structure from the Materials Project or the Crystallography Open Database and relaxing it with the learned potential PET-OMat"}, "values": {"filled_shells": {"Eu 5d": {"electrons_per_atom": 1.2, "centre_eV": null, "lower_mark_eV": null, "upper_mark_eV": -3.1}, "Eu 4f": {"electrons_per_atom": 7.0, "centre_eV": -0.11, "lower_mark_eV": -0.2, "upper_mark_eV": 0.0}, "H 1s": {"electrons_per_atom": 0.5, "centre_eV": -7.11, "lower_mark_eV": -7.2, "upper_mark_eV": -6.0}, "S 3p": {"electrons_per_atom": 4.6, "centre_eV": -4.55, "lower_mark_eV": null, "upper_mark_eV": -3.2}, "I 5p": {"electrons_per_atom": 5.3, "centre_eV": -3.93, "lower_mark_eV": -4.8, "upper_mark_eV": -3.2}}, "shares_within_0.3_eV_of_the_valence_band_top_percent": {"Eu 4f": 99, "Eu 5d": 1}, "shares_within_0.3_eV_of_the_conduction_band_bottom_percent": {"Eu 5d": 63, "H 1s": 9, "S 3p": 5, "Eu 4f": 4, "I 5p": 2, "the rest": 17}, "shares_of_the_highest_filled_state_percent": {"Eu 4f": 96, "S 3p": 2, "Eu 5d": 1, "I 5p": 1}, "shares_of_the_lowest_empty_state_percent": {"Eu 5d": 61, "H 1s": 9, "S 3p": 5, "Eu 4f": 5, "I 5p": 1, "the rest": 19}, "other_spins_edge_below_the_valence_band_top_eV": 2.96, "other_spins_edge_above_the_conduction_band_bottom_eV": 0.32, "top_and_bottom_have_opposite_spins": false}, "ground_state": {"method": "r²SCAN+rVV10", "program": "our DFT code", "energy_above_hull_meV_per_atom": 31, "magnetic_order": "ferromagnetic"}, "notes_on_the_results": {"notes": ["Part of Eu 5d lies far down, among the s bands, which pull its lower mark down to −14.4 eV, and can pull its centre too, which comes out at −5.72 eV, so neither is given as a value.", "Part of S 3p lies far down, among the s bands, which pull its lower mark down to −7.2 eV, so that isn't given as a value."]}, "run_times": {"this_property": ["Our DFT code, r²SCAN+rVV10 single point with density of states (8 atoms, 147 k-points, 845-point k-mesh for the density of states, spin-polarised): 62 s on 16 vCPUs (Intel Xeon)."]}}